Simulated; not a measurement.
{"formula": "Rb3Np2PuS6", "space_group": "C2/m", "property": "magnetic ground state among collinear orders", "method": {"name": "r²SCAN+rVV10", "program": "dft", "known_error": "On compounds of Ce, Yb and the actinides in our tests, it told rightly whether a magnet has a net moment or is an antiferromagnet in 29 of 41, and gave moments to 30 of 43 that have no magnetic order."}, "notes": ["The moments are spins alone, and a site's is that within a sphere whose radius is about 0.4 of its atom's shortest bond.", "A label such as S1 counts that element's sites, in the structure's order.", "The values with spin–orbit coupling rest on a further run, with no atom moved and the spins started along c. All the others leave it out. A small change in an actinide's spin doesn't show that the coupling matters little.", "A partly filled 5f shell has several states in r²SCAN, and a calculation can end in one that is up to 0.1 eV per atom above the lowest, with another gap and another ranking of the magnetic orders.", "The moments on neptunium and plutonium are the spins alone, without the orbital moment, which opposes the spin and is usually as large or larger. The real moments on neptunium and plutonium, and their order, may be quite different, or they may vanish. With five 5f electrons plutonium's real moment is about 1 μB at most, and with six it is zero, so a larger spin here doesn't mean a larger real moment.", "This is the lowest state found from 14 collinear starts.", "r²SCAN puts the filled 5f levels of neptunium and plutonium too high and the empty ones too low, so the real gap may be much wider than r²SCAN's.", "With spin–orbit coupling a gap in r²SCAN+rVV10 is usually too narrow, so it needn't be nearer the real one than the gap without."], "values": {"magnetic_order": "ferromagnetic", "kind_of_order_is_decided_in_this_method": null, "net_moment_μB_per_formula_unit": 13.0, "magnetisation_T": 0.44, "site_moments_μB": {"Np": 3.63, "Pu": 4.81, "S1": -0.05, "S2": -0.05}, "with_spin_orbit": {"sizes_of_spin_moments_μB": {"Np": 3.48, "Pu": 4.63}, "net_spin_moment_μB_per_formula_unit": 12.6}, "without_it_on_the_same_k_points": {"sizes_of_spin_moments_μB": {"Np": 3.63, "Pu": 4.81}, "net_spin_moment_μB_per_formula_unit": 13.0}, "list_of_orders": null}, "structure": {"cell": {"a": 7.216, "b": 12.477, "c": 7.964, "beta": 107.62}, "sites": [["Rb", "2a", 0, 0, 0], ["Rb", "4g", 0, 0.3334, 0], ["Np", "4h", 0, 0.1664, 0.5], ["Pu", "2d", 0, 0.5, 0.5], ["S", "4i", 0.2323, 0, 0.6967], ["S", "8j", 0.2316, 0.3335, 0.6962]], "relaxed_in": "r²SCAN+rVV10", "starting_structure": "a calculated one from the Alexandria database"}, "ground_state": {"method": "r²SCAN+rVV10", "program": "dft", "energy_above_hull_meV_per_atom": 0}, "notes_on_the_results": {"notes": ["The runs that ranked the magnetic orders may have filled the f orbitals differently, so their differences in energy aren't given. Another order may be as low or lower, so the one that is given isn't established.", "A run with spin–orbit coupling can settle in several states, so it was started both afresh and from the saved density of a run without the coupling. The start from the density gives the values with the coupling, since it ended 17 meV per Np or Pu atom below the fresh start, which had a gap of 0.41 eV. These starts can't rule out a still lower state. Each run that read the density was on the DFT code, and its time includes a repeat of the run that saved it."]}}